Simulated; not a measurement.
{"title": "Cl* + H* → HCl(g), at neighbouring atoms of two dimers in one row (Si–Cl and Si–H) on otherwise H-covered Si(001)-2×1, with one C atom in the nearest like top site that isn't bonded to the site", "sort": "recombinative desorption", "process": "epitaxy on Si from the vapour, or its doping, pretreatment or contamination", "equation": "Cl* + H* → HCl(g)", "surface": "H-covered Si(001)-2×1, with one C atom in the nearest like top site that isn't bonded to the site: rows of dimers, eight to a cell. Each dangling bond bears H, except at the reacting site. The site is neighbouring atoms of two dimers in one row (Si and Si), of which the first bears Cl and the second H. In the equation, * marks a group on the surface.", "series": [{"series": "recombinative desorption, as a guest atom changes (reaction: Cl* + H* → HCl(g); crystal: Si; face: (001)-2×1; cover of the other sites: H; at neighbouring atoms of two dimers in one row (Si–Cl and Si–H))", "what_changes": "a guest atom", "here": "with one C atom in the nearest like top site that isn't bonded to the site"}, {"series": "recombinative desorption, as the reaction changes (crystal: Si; face: (001)-2×1; cover of the other sites: H; site: neighbouring atoms of two dimers in one row; a guest atom: with one C atom in the nearest like top site that isn't bonded to the site)", "what_changes": "the reaction", "here": "Cl* + H* → HCl(g), at neighbouring atoms of two dimers in one row (Si–Cl and Si–H)"}, {"series": "recombinative desorption, as the site changes (reaction: Cl* + H* → HCl(g); crystal: Si; face: (001)-2×1; cover of the other sites: H; a guest atom: with one C atom in the nearest like top site that isn't bonded to the site)", "what_changes": "the site", "here": "at neighbouring atoms of two dimers in one row (Si–Cl and Si–H)"}, {"series": "recombinative desorption, as the cover of the other sites changes (reaction: Cl* + H* → HCl(g); crystal: Si; face: (001)-2×1; a guest atom: with one C atom in the nearest like top site that isn't bonded to the site; at neighbouring atoms of two dimers in one row (Si–Cl and Si–H))", "what_changes": "the cover of the other sites", "here": "H"}], "method": {"slab": "The slab has 7 atomic layers, and was built at the bulk's r²SCAN+rVV10 lattice constants. Its lowest two layers are held, as is the underside's ending of H. The top's reconstruction and cover were chosen, and weren't tested against others. For this record DFT relaxed all but the 64 held atoms of the slab's 160 (Si₁₁₁CH₄₇Cl), in a periodic cell of 15.37 by 15.37 Å at 90° (2.36 nm²) that is 25 Å high.", "dft": "Plane-wave PAW DFT in our DFT code, with a cutoff of 510 eV (around which the plane waves fade out), the single k-point (0.25, 0.25), Gaussian smearing of 0.02 eV and a dipole correction. Each gas is one molecule in a box, at the same cutoff. Structures were converged on r²SCAN+rVV10's own forces, to 0.03 eV/Å unless a doubt says otherwise, by our optimiser, in which a learned potential only chooses the next point. Each energy is then a single point with a search for lower electronic states, magnetic ones included. The values in HSE06-D3(BJ), rev-vdW-DF2 and RPBE are such single points on r²SCAN+rVV10's structures, and not those methods' own minima or saddles. RPBE has no dispersion term, so can put a state that dispersion binds, as it does a large adsorbed molecule, far too high.", "search": "Paths were searched with the potential PET-MAD (PET-MAD-S 1.6, learned from r²SCAN without spin), with D3(BJ) added. From 1 choice of reacting atoms it relaxed 95 poses with the bonds half made, tried to climb from 1 of them to saddles, and drove the bonds from 10 other starts, and found 8 paths, repeats included. 2 of the lowest paths were then tried in DFT. The record gives one that runs downhill from the gas if there is one, and otherwise the lowest, preferring those without side reactions. Each saddle has a negative curvature in DFT, and was followed down on both sides. A lower path, or another reaction altogether, may exist.", "zero_point_terms": "They are harmonic, from the vibrations of 11 atoms at and around the reacting bonds, with all the others held. Each is for r²SCAN+rVV10's own states, and needn't suit a method whose value is between others."}, "known_errors": ["This sort of step missed our check against measurements. Against 6 measured barriers to the desorption of H₂ from Si, Ge and diamond, and of HCl and HBr from Ge, with zero-point terms added and the lowest of our mechanisms for each, r²SCAN+rVV10 was off by 0.33 eV on average (15% of their mean size), and too high in 4. On the same structures the error was 0.34 eV (15%) in HSE06-D3(BJ), 0.43 eV (19%) in rev-vdW-DF2, 0.49 eV (21%) in RPBE. Of 8 differences over 0.3 eV between those cases, r²SCAN+rVV10 had the right sign in 8, and was off by 0.63 eV (39%) on average. Most of the references rest on desorption peaks with an assumed prefactor, and are uncertain by about 15%. The largest misses, on diamond, are each for one mechanism. ", "In 94 random steps of this kind, a second search with two to four times the tries found a path more than 0.1 eV lower, or one with no barrier, in 6, where barriers averaged 1.0 eV. Six slower ones hadn't ended, and neither search can find a mechanism that wasn't among its routes.", "On our structures, mostly of non-metals, VASP's single points repeated 133 of r²SCAN+rVV10's barriers to 0.008 eV on average (1% of their mean size), and 159 reaction energies to 0.012 eV (1%). A finer k-mesh moved such values by under 0.01 eV on average (under 1%), and by 0.17 eV at most.", "Energies are electronic ones, extrapolated to no smearing, with no zero-point, thermal or entropy terms and no spin–orbit coupling. They hold for this slab and coverage, and the slab's size wasn't varied for this case."], "doubts": ["Some of these results are doubtful; see the notes after them."], "reacting_bonds": {"site_and_mechanism": "the two groups join and leave", "bonds_to_form": ["Cl160–H159"], "bonds_to_break": ["Si15–H159"], "bonds_free_to_break_or_stay": ["Si11–Cl160"]}, "outcome": "One saddle was found on the path. The path's largest rise is from the surface before the step to the products apart.", "values": [{"quantity": "barrier", "definition": "The energy of the saddle less that of the surface before the step.", "eV": {"r²SCAN+rVV10": 2.98, "HSE06-D3(BJ)": 2.97, "rev-vdW-DF2": 2.74, "RPBE": 2.72}, "agreement": "The slab's 3 methods with dispersion span 0.24 eV, or 8% of r²SCAN+rVV10's value.", "zero_point_term_to_add_eV": {"r²SCAN+rVV10": -0.09}}, {"quantity": "reverse barrier", "definition": "The energy of the saddle less that of the path's end.", "eV": {"r²SCAN+rVV10": 0.05, "HSE06-D3(BJ)": 0.1, "rev-vdW-DF2": -0.13, "RPBE": -0.12}, "agreement": "The slab's 3 methods with dispersion disagree on the sign, and span 0.23 eV. RPBE, without dispersion, has the opposite sign to r²SCAN+rVV10.", "zero_point_term_to_add_eV": {"r²SCAN+rVV10": -0.04}}, {"quantity": "largest rise", "definition": "Each method's own largest rise from one state to a later one, between the reactants and the products, among the states that it calculated. In r²SCAN+rVV10 it's from the surface before the step to the products apart.", "eV": {"r²SCAN+rVV10": 3.13, "HSE06-D3(BJ)": 3.12, "rev-vdW-DF2": 3.07, "RPBE": 2.84}, "agreement": "The slab's 3 methods with dispersion span 0.06 eV, or 2% of r²SCAN+rVV10's value.", "zero_point_term_to_add_eV": {"r²SCAN+rVV10": -0.08}}, {"quantity": "reaction energy", "definition": "The energy of the products apart less that of the surface before the step. It's negative where the step releases energy. The surface after is the lowest of 3 relaxed forms.", "eV": {"r²SCAN+rVV10": 3.13, "HSE06-D3(BJ)": 3.12, "rev-vdW-DF2": 3.07, "RPBE": 2.74}, "agreement": "The slab's 3 methods with dispersion agree on the sign, and span 0.06 eV, or 2% of r²SCAN+rVV10's value. RPBE, without dispersion, has the same sign as r²SCAN+rVV10.", "zero_point_term_to_add_eV": {"r²SCAN+rVV10": -0.08}}, {"quantity": "reaction energy before anything leaves", "definition": "The energy of the path's end less that of the surface before the step.", "eV": {"r²SCAN+rVV10": 2.93, "HSE06-D3(BJ)": 2.87, "rev-vdW-DF2": 2.87, "RPBE": 2.84}, "agreement": "The slab's 3 methods with dispersion agree on the sign, and span 0.06 eV, or 2% of r²SCAN+rVV10's value. RPBE, without dispersion, has the same sign as r²SCAN+rVV10.", "zero_point_term_to_add_eV": {"r²SCAN+rVV10": -0.05}}, {"quantity": "desorption energy of what leaves", "definition": "The energy of the products apart less that of the path's end. It includes the surface's relaxation afterwards, and no barrier to it was searched for.", "eV": {"r²SCAN+rVV10": 0.2, "HSE06-D3(BJ)": 0.25, "rev-vdW-DF2": 0.2, "RPBE": -0.1}, "agreement": "The slab's 3 methods with dispersion agree on the sign, and span 0.05 eV, or 25% of r²SCAN+rVV10's value. RPBE, without dispersion, has the opposite sign to r²SCAN+rVV10.", "zero_point_term_to_add_eV": {"r²SCAN+rVV10": -0.03}}], "rate_constants": {"about": "log₁₀ of rates in s⁻¹ over one saddle at one site, by harmonic transition-state theory. Each takes its method's energies, and r²SCAN+rVV10's quantum vibrations of the atoms that the zero-point terms cover, with those under 50 cm⁻¹ raised to that. The spread is that of the methods with dispersion. It isn't the whole error, since tunnelling, other paths, anharmonic motion and the other atoms' entropy are left out. None is given where a barrier is too low for the theory, or from a molecule that the method binds by under 3kT. They haven't been checked against measurements, and aren't rates of growth or etching.", "tables": [{"of": "From the surface before the step over the saddle. The products lie above this saddle, so the whole step can be far slower.", "rates": [{"celsius": 400, "log10_per_second": {"r²SCAN+rVV10": -8.1, "HSE06-D3(BJ)": -8.0, "rev-vdW-DF2": -6.3, "RPBE": -6.1}, "spread_in_decades": 1.8}, {"celsius": 600, "log10_per_second": {"r²SCAN+rVV10": -3.0, "HSE06-D3(BJ)": -2.9, "rev-vdW-DF2": -1.6, "RPBE": -1.5}, "spread_in_decades": 1.4}, {"celsius": 800, "log10_per_second": {"r²SCAN+rVV10": 0.1, "HSE06-D3(BJ)": 0.2, "rev-vdW-DF2": 1.3, "RPBE": 1.4}, "spread_in_decades": 1.2}, {"celsius": 1000, "log10_per_second": {"r²SCAN+rVV10": 2.3, "HSE06-D3(BJ)": 2.4, "rev-vdW-DF2": 3.3, "RPBE": 3.4}, "spread_in_decades": 1.0}]}, {"of": "Backwards from the path's end over the saddle. The molecule can desorb instead, so this doesn't rank gases by how readily they react.", "rates": [{"celsius": 400, "log10_per_second": {"r²SCAN+rVV10": null, "HSE06-D3(BJ)": 11.5, "rev-vdW-DF2": null, "RPBE": null}}, {"celsius": 600, "log10_per_second": {"r²SCAN+rVV10": null, "HSE06-D3(BJ)": 11.6, "rev-vdW-DF2": null, "RPBE": null}}]}]}, "notes": ["Where two minima follow each other on the path, the saddle between them wasn't located. They can differ in conformation or in bonding."], "states": {"about": "All of these are r²SCAN+rVV10's, unless a key names another method. An atom's number is its place in the cell, and a bonded neighbour is any atom within about 1.3 times the sum of the covalent radii, which at a saddle can be a mere contact. Energies count from the surface before the step, with any arriving gas far away. An imaginary wavenumber is from DFT's curvature along a direction that the optimiser's model gave, so its size is a lower limit. Stiff vibrations are the harmonic ones above 1300 cm⁻¹, of the atoms around the reacting bonds alone. Bader's charges are left out where their basins were doubtful, and on a slab with covalent bonds between like atoms, where their signs can mislead. Löwdin's are on another scale, and are too positive by the electrons that their orbitals miss, as their mean shows. Atoms' moments are Hirshfeld's. A slab's gap and edges are those of the whole thin slab at its k-points, surface states and underside included, so they aren't the material's own. Those points omit Γ, so they can overstate even the slab's gap, and serve only to compare states. Where a molecule has no bound empty level, its LUMO is a state of its box. The dipole is the whole cell's, and is positive where its positive end is on top.", "in_order": [{"state": "the surface before the step", "is": "a minimum", "energy_eV": 0.0, "lengths_Å": {"Cl160–H159": 4.03, "Si15–H159": 1.49, "Si11–Cl160": 2.09}, "stiff_vibrations_per_cm": [2157, 2162, 2165], "bonded_neighbours_Å": {"Si11": "Cl160 2.09, Si27 2.40, Si23 2.41, Si12 2.41", "Si15": "H159 1.49, Si27 2.39, Si31 2.40, Si16 2.41", "H159": "Si15 1.49", "Cl160": "Si11 2.09"}, "loewdin_charges_e": {"Si11": 0.35, "Si15": 0.15, "H159": -0.04, "Cl160": -0.25, "mean of all atoms": 0.04}, "gap_eV": {"r²SCAN+rVV10": 1.88, "HSE06-D3(BJ)": 2.35}, "band_edges_from_the_vacuum_eV": {"r²SCAN+rVV10": {"highest_filled": -5.43, "lowest_empty": -3.55}, "HSE06-D3(BJ)": {"highest_filled": -5.69, "lowest_empty": -3.34}}, "dipole_e_Å": 0.11}, {"state": "the path's start", "is": "a minimum", "energy_eV": 0.0, "lengths_Å": {"Cl160–H159": 4.03, "Si15–H159": 1.49, "Si11–Cl160": 2.09}}, {"state": "the saddle", "is": "a saddle", "energy_eV": 2.98, "lengths_Å": {"Cl160–H159": 1.36, "Si15–H159": 2.18, "Si11–Cl160": 3.31}, "angles_deg": {"Si15–H159–Cl160": 163, "Si11–Cl160–H159": 81}, "imaginary_wavenumber_per_cm": 129, "stiff_vibrations_per_cm": [1702, 2155, 2169], "bonded_neighbours_Å": {"Si11": "Si27 2.35, Si12 2.39, Si23 2.39", "Si15": "Si27 2.39, Si31 2.40, Si16 2.41", "H159": "Cl160 1.36", "Cl160": "H159 1.36"}, "loewdin_charges_e": {"Si11": 0.12, "Si15": -0.1, "H159": 0.19, "Cl160": -0.23, "mean of all atoms": 0.04}, "moments_muB": {"cell": 0.0, "Si11": -0.29, "Si15": 0.23}, "gap_eV": {"r²SCAN+rVV10": 0.49, "HSE06-D3(BJ)": 0.7}, "dipole_e_Å": 0.0}, {"state": "intermediate 1", "is": "a minimum", "energy_eV": 2.91, "lengths_Å": {"Cl160–H159": 1.32, "Si15–H159": 2.34, "Si11–Cl160": 3.85}}, {"state": "the path's end", "is": "a minimum", "energy_eV": 2.93, "lengths_Å": {"Cl160–H159": 1.29, "Si15–H159": 4.79, "Si11–Cl160": 3.92}, "stiff_vibrations_per_cm": [2156, 2158, 2795], "bonded_neighbours_Å": {"Si11": "Si27 2.38, Si12 2.39, Si23 2.40", "Si15": "Si27 2.38, Si31 2.38, Si16 2.40", "H159": "Cl160 1.29", "Cl160": "H159 1.29"}, "loewdin_charges_e": {"Si11": 0.0, "Si15": 0.03, "H159": 0.26, "Cl160": -0.18, "mean of all atoms": 0.04}, "moments_muB": {"cell": 0.0, "Si15": 0.57, "Si11": -0.57}, "gap_eV": {"r²SCAN+rVV10": 1.24, "HSE06-D3(BJ)": 1.56}, "dipole_e_Å": 0.17}, {"state": "the surface after the step", "is": "a minimum", "stiff_vibrations_per_cm": [2155, 2158], "bonded_neighbours_Å": {"Si11": "Si27 2.38, Si12 2.40, Si23 2.40", "Si15": "Si27 2.38, Si31 2.38, Si16 2.40"}, "loewdin_charges_e": {"Si11": -0.01, "Si15": 0.02, "mean of all atoms": 0.04}, "moments_muB": {"cell": 0.0, "Si15": 0.58, "Si11": -0.58}, "gap_eV": {"r²SCAN+rVV10": 1.23, "HSE06-D3(BJ)": 1.56}, "band_edges_from_the_vacuum_eV": {"r²SCAN+rVV10": {"highest_filled": -5.09, "lowest_empty": -3.85}, "HSE06-D3(BJ)": {"highest_filled": -5.26, "lowest_empty": -3.7}}, "dipole_e_Å": 0.24}, {"state": "the leaving gas", "is": "a molecule of HCl", "lengths_Å": {"Cl160–H159": 1.28}, "stiff_vibrations_per_cm": [2971], "bonded_neighbours_Å": {"H159": "Cl160 1.28", "Cl160": "H159 1.28"}, "loewdin_charges_e": {"H159": 0.28, "Cl160": -0.19, "mean of all atoms": 0.05}, "homo_lumo_gap_eV": {"r²SCAN+rVV10": 7.77, "HSE06-D3(BJ)": 8.29}}]}, "structures": {"about": "Positions in Å of the reacting groups and the atoms that hold them, with the vacuum along +z. The slab is periodic in its plane, so two bonded atoms may be printed a cell apart. The minima and saddles are r²SCAN+rVV10's.", "the path's start": "Si11 8.40 7.54 14.93; Si12 10.80 7.66 14.98; Si15 8.39 11.53 14.99; Si16 10.80 11.53 14.99; Si23 7.89 5.52 13.73; Si27 7.78 9.56 13.78; Si31 7.79 13.51 13.79; H159 7.87 11.52 16.39; Cl160 7.62 7.53 16.87", "the saddle": "Si11 8.46 7.57 14.73; Si12 10.83 7.67 14.97; Si15 8.36 11.52 15.06; Si16 10.78 11.54 15.00; Si23 7.86 5.49 13.72; Si27 7.76 9.60 13.77; Si31 7.79 13.48 13.81; H159 7.97 10.21 16.77; Cl160 7.94 9.14 17.60", "the path's end": "Si11 8.41 7.53 14.91; Si12 10.80 7.66 14.98; Si15 8.41 11.53 14.93; Si16 10.81 11.53 14.99; Si23 7.89 5.51 13.73; Si27 7.77 9.54 13.81; Si31 7.78 13.52 13.78; H159 5.00 8.79 16.89; Cl160 5.99 9.54 17.23"}, "notes_on_the_results": {"doubts": ["Another proposed path, which might be lower, came to nothing in DFT. The path has a hump, at which no saddle was found."]}, "run_times": ["relaxations with the learned potential PET-MAD and D3(BJ) (160 atoms): 36 s on 8 vCPUs (AMD EPYC).", "search for the step's paths with the learned potential PET-MAD and D3(BJ) (160 atoms): 2,917 s on 16 vCPUs (AMD EPYC).", "r²SCAN+rVV10 relaxation in our DFT code, with the learned potential PET-MAD choosing the steps, 6 runs (158 to 160 atoms): 64 to 244 s each on 16 vCPUs (AMD EPYC, Intel Xeon).", "r²SCAN+rVV10 single point in our DFT code, with a search for lower electronic states, 11 runs (158 to 160 atoms): 87 to 319 s each on 16 vCPUs (AMD EPYC).", "r²SCAN+rVV10 search for saddles and their ends in our DFT code, with the learned potential PET-MAD choosing the steps (160 atoms): 7,850 s on 16 vCPUs (AMD EPYC).", "r²SCAN+rVV10 relaxation of a molecule in our DFT code, with the learned potential PET-MAD choosing the steps (2 atoms): 19 s on 8 vCPUs (AMD EPYC).", "r²SCAN+rVV10 single point of a molecule in our DFT code, with a search for lower electronic states (2 atoms): 21 s on 8 vCPUs (AMD EPYC).", "rev-vdW-DF2 single point of a molecule in our DFT code, with a search for lower electronic states (2 atoms): 16 s on 8 vCPUs (AMD EPYC).", "RPBE single point of a molecule in our DFT code, with a search for lower electronic states (2 atoms): 8 s on 8 vCPUs (AMD EPYC).", "HSE06-D3(BJ) single point of a molecule in our DFT code, with a search for lower electronic states (2 atoms): 16 s on 8 vCPUs (AMD EPYC).", "rev-vdW-DF2 single point in our DFT code, with a search for lower electronic states (160 atoms): 99 s on 16 vCPUs (Intel Xeon).", "RPBE single point in our DFT code, with a search for lower electronic states (160 atoms): 77 s on 16 vCPUs (AMD EPYC).", "HSE06-D3(BJ) single point in our DFT code, with a search for lower electronic states (160 atoms): 26 s on one H200.", "rev-vdW-DF2 single points on 3 structures in our DFT code, with a search for lower electronic states (160 atoms): 580 s on 16 vCPUs (AMD EPYC).", "RPBE single points on 3 structures in our DFT code, with a search for lower electronic states (160 atoms): 496 s on 16 vCPUs (AMD EPYC).", "HSE06-D3(BJ) single points on 3 structures in our DFT code, with a search for lower electronic states (160 atoms): 69 s on one H200.", "r²SCAN+rVV10 force constants by finite differences in our DFT code, 4 runs (158 to 160 atoms): 1,230 to 3,721 s each on 16 vCPUs (AMD EPYC, Intel Xeon).", "r²SCAN+rVV10 force constants by finite differences in our DFT code (2 atoms): 29 s on 8 vCPUs (AMD EPYC)."]}